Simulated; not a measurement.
{"formula": "NaUF6", "space_group": "Fm-3m", "property": "magnetic ground state among collinear orders", "method": {"name": "r²SCAN+U (U = 1 eV on uranium)", "program": "dft", "known_error": "On oxides and halides of Ce and uranium we have tested it on only two measured magnets, which are too few to give its error."}, "notes": ["The moments are spins alone, and a site's is that within a sphere whose radius is about 0.4 of its atom's shortest bond.", "The values with spin–orbit coupling rest on a further run, with no atom moved and the spins started along c. All the others leave it out. A small change in an actinide's spin doesn't show that the coupling matters little.", "The moments on uranium are the spins alone, without the orbital moment, which opposes the spin and is usually as large or larger. The real moments on uranium, and their order, may be quite different, or they may vanish.", "In our tests on UO₂, CeO₂ and CeF₃, the gap in r²SCAN+U was about 1 to 3 eV too narrow (against the measured gaps in Chen and Kaltsoyannis, J. Phys. Chem. C 126, 11426, 2022; Lukens et al., Chemical Science, 2023; and Itoh et al., Journal of Luminescence, 2009).", "With spin–orbit coupling a gap in r²SCAN+U is usually too narrow, so it needn't be nearer the real one than the gap without."], "caution": "Some of these results are doubtful; see the notes after them.", "structure": {"cell": {"a": 8.715}, "sites": [["Na", "4a", 0, 0, 0], ["U", "4b", 0.5, 0.5, 0.5], ["F", "24e", 0.2614, 0, 0]], "relaxed_in": "r²SCAN+U (U = 1 eV on uranium)", "starting_structure": "a calculated one from the Materials Project"}, "values": {"magnetic_order": "ferromagnetic", "kind_of_order_is_decided_in_this_method": false, "net_moment_μB_per_formula_unit": 1.0, "magnetisation_T": 0.07, "site_moments_μB": {"U": 0.87}, "with_spin_orbit": {"sizes_of_spin_moments_μB": {"U": 0.81}, "net_spin_moment_μB_per_formula_unit": 0.94}, "without_it_on_the_same_k_points": {"sizes_of_spin_moments_μB": {"U": 0.87}, "net_spin_moment_μB_per_formula_unit": 1.0}, "list_of_orders": [{"order": "spins opposed in 2/3 of the U–U pairs at 6.16 Å", "energy_meV_per_magnetic_atom": -0.1}, {"order": "parallel spins", "energy_meV_per_magnetic_atom": 0}, {"order": "spins opposed in half of the U–U pairs at 6.16 Å", "energy_meV_per_magnetic_atom": 0.0}, {"order": "no moments", "energy_meV_per_magnetic_atom": 901}]}, "ground_state": {"method": "r²SCAN+U", "program": "dft", "energy_above_hull_meV_per_atom": 0}, "notes_on_the_results": {"notes": ["By their coarse meshes of k-points, the list's energies can be several meV off.", "The lowest orders that were compared lie within 1 meV per magnetic atom of each other, so in this method the crystal would order only below about 10 K, if at all, unless other pairs of spins couple more strongly.", "The magnetic order is undecided, since the lowest states are too close to rank with confidence. One of them has opposed spins and no net moment, and the values are for another.", "This is the lowest state found from four collinear starts. The list's distances and energies, per U, are from rougher runs with fewer k-points, on the structure relaxed from parallel spins. With the full k-points, and relaxed only where that promised a gain, the best other state lies within 0.1 meV per U of it. In the list, the state at +901 is a metal.", "The electrons with a U may settle in several states, and this is the lowest that a search found in this cell."]}}